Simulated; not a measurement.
{"formula": "SrZrTeO6", "space_group": "P-31c", "property": "Bader charges", "method": {"name": "r²SCAN, with Bader's analysis of the density", "program": "our DFT code", "known_error": "In our tests on over 100 crystals, our DFT code's and VASP's mean charges of an element differed by 0.01 e in the median, and by about 0.3 e at most, in perchlorates, where our DFT code's match a calculation with all the electrons."}, "notes": ["A Bader charge is not an oxidation state: in a salt it's usually smaller, and in an alloy it also counts how the atoms share the space.", "Our own script averages the atoms' charges, and gives any maximum of the density on a bond between two like atoms of a non-metal or metalloid to those atoms.", "The values leave out spin–orbit coupling.", "The remaining notes are on the crystal's structure and ground state.", "The gap in r²SCAN is typically 20 to 30% too narrow, by our tests."], "values": {"mean_charges_e": {"Sr": 1.71, "Zr": 2.68, "Te": 3.44, "O": -1.3}, "mean_basin_volumes_Å3": {"Sr": 17.9, "Zr": 10.3, "Te": 8.5, "O": 16.1}}, "structure": {"cell": {"a": 5.418, "c": 10.512}, "sites": [["Sr", "2b", 0, 0, 0], ["Zr", "2c", "1/3", "2/3", 0.25], ["Te", "2d", "2/3", "1/3", 0.25], ["O", "12i", 0.0242, 0.3891, 0.6465]], "relaxed_in": "r²SCAN", "starting_structure": "a calculated one from the Alexandria database"}, "ground_state": {"method": "r²SCAN", "program": "our DFT code", "energy_above_hull_meV_per_atom": 21, "magnetic_order": "none"}, "run_times": {"this_property": ["Our DFT code, r²SCAN single point with Bader charges (18 atoms, 196 k-points): 25 s on 4 vCPUs (AMD EPYC)."]}}